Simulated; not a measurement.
{"formula": "La2AgO", "space_group": "Cmcm", "property": "Bader charges", "method": {"name": "r²SCAN, with Bader's analysis of the density", "program": "our DFT code", "known_error": "In our tests on over 100 crystals, our DFT code's and VASP's mean charges of an element differed by 0.01 e in the median, and by about 0.3 e at most, in perchlorates, where our DFT code's match a calculation with all the electrons."}, "notes": ["Sites are numbered by element in the order of the structure's list, and are given only where an element's atoms differ by 0.05 e or more.", "A Bader charge is not an oxidation state: in a salt it's usually smaller, and in an alloy it also counts how the atoms share the space.", "Our own script averages the atoms' charges, and gives any maximum of the density on a bond between two like atoms of a non-metal or metalloid to those atoms.", "Electrons between the atoms, as in an electride, count as an atom's unless the density has a maximum there."], "values": {"mean_charges_e": {"La": 1.22, "Ag": -0.99, "O": -1.45}, "charges_of_unlike_sites_e": {"La1": 1.39, "La2": 1.04}, "mean_basin_volumes_Å3": {"La": 24.6, "Ag": 28.2, "O": 12.9}}, "structure": {"cell": {"a": 3.785, "b": 18.698, "c": 5.103}, "sites": [["La", "4c", 0, 0.1006, 0.25], ["La", "4c", 0, 0.2901, 0.25], ["Ag", "4c", 0, 0.461, 0.25], ["O", "4c", 0, 0.6894, 0.25]], "relaxed_in": "r²SCAN", "starting_structure": "a calculated one from the Open Quantum Materials Database"}, "ground_state": {"method": "r²SCAN", "program": "our DFT code", "energy_above_hull_meV_per_atom": 79, "magnetic_order": "none"}, "run_times": {"this_property": ["Our DFT code, r²SCAN single point with Bader charges (8 atoms, 480 k-points): 43 s on 4 vCPUs (Intel Xeon)."]}}